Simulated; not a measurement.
{"formula": "CuCoCrF6", "space_group": "P-31c", "property": "dielectric response", "method": {"name": "r²SCAN+U (U = 2.3 eV on Co and 1 eV on Cr) finite displacements for the vibrations and the Born charges, by forces and Berry phases, and HSE06 perturbation theory for the electronic permittivity, at 0 K, in its magnetic order", "program": "dft", "known_error": "In our tests of this method on magnetic insulators in which HSE06 gave a value, most of them with a U, the electronic permittivity was typically 5% from the measured one (12 crystals, whose mean errors reached 10%), and the static one typically 7% (15, many measured at room temperature, whose mean errors reached 21%)."}, "notes": ["Perturbation theory here doesn't take r²SCAN with spin, so the electronic permittivity is HSE06's, on the same structure.", "The indices and the reflectance, at normal incidence, hold well below the gap and above the vibrations, and the polarisability is by Clausius and Mossotti's relation. A single permittivity is a mean over directions, and the single index and the reflectance follow from the mean electronic permittivity. The principal indices are listed lowest first, and the birefringence is their spread.", "Tensors have x along a and y in the plane of a and b, and a Born tensor is that of the atom at its site's listed position, with a row for each direction of the field.", "The listed frequencies are harmonic, at Γ and transverse, with each degenerate set given once. Stability away from Γ wasn't calculated.", "The remaining notes are on the crystal's structure and ground state.", "In our tests on five chlorides and bromides, the gap in r²SCAN with a U was up to 1.5 eV too narrow. We have tested no fluoride, whose gap may be several eV too narrow.", "r²SCAN+U can choose the wrong magnetic order, or give one to a crystal that really has none."], "caution": "Some of these results are doubtful; see the notes after them.", "structure": {"cell": {"a": 5.225, "c": 9.051}, "sites": [["Cu", "2b", 0, 0, 0], ["Co", "2c", "1/3", "2/3", 0.25], ["Cr", "2d", "2/3", "1/3", 0.25], ["F", "12i", 0.017, 0.3584, 0.6353]], "relaxed_in": "r²SCAN+U (U = 2.3 eV on Co and 1 eV on Cr)", "starting_structure": "a calculated one from the Alexandria database"}, "values": {"static_permittivity": 6.81, "electronic_permittivity": 2.83, "ionic_permittivity": 3.98, "refractive_index": 1.68, "principal_refractive_indices": [1.646, 1.701, 1.701], "birefringence": 0.056, "reflectance_below_the_gap": 0.065, "electronic_polarisability_Å3_per_formula_unit": 9.68, "static_permittivity_tensor": [[6.62, 0, 0], [0, 6.62, 0], [0, 0, 7.2]], "electronic_permittivity_tensor": [[2.89, 0, 0], [0, 2.89, 0], [0, 0, 2.71]], "born_charges_e": [{"site": "Cu", "mean": 1.3, "tensor": [[1.28, 0.37, 0], [-0.37, 1.28, 0], [0, 0, 1.32]]}, {"site": "Co", "mean": 2.2, "tensor": [[2.44, 0, 0], [0, 2.44, 0], [0, 0, 1.72]]}, {"site": "Cr", "mean": 3.09, "tensor": [[3.35, 0, 0], [0, 3.35, 0], [0, 0, 2.56]]}, {"site": "F", "mean": -1.1, "tensor": [[-1.28, -0.41, -0.01], [-0.52, -1.07, -0.33], [-0.14, -0.43, -0.93]]}], "infrared_active_frequencies_cm-1": [96, 103, 126, 136, 144, 208, 220, 271, 286, 328, 379, 405, 483, 493], "permittivity_that_each_adds": [1.14, 0.01, 0.86, 0.01, 0.01, 0.01, 0.21, 0.05, 0.02, 0.05, 0.81, 0.0, 0.29, 0.5], "other_optical_frequencies_cm-1": [40, 101, 124, 126, 169, 222, 234, 238, 253, 255, 274, 334, 367, 386, 397, 407, 442, 445, 480, 540], "highest_polar_longitudinal_frequency_cm-1": 584}, "ground_state": {"method": "r²SCAN+U", "program": "dft", "energy_above_hull_meV_per_atom": 111, "magnetic_order": "ferromagnetic", "kind_of_order_is_decided_in_this_method": false}, "notes_on_the_results": {"notes": ["Of the 3.98 that the ions add to the mean permittivity, 1.14 comes from the vibration at 96 cm⁻¹ (kinetic energy 48% Cu and 42% F), 0.86 from that at 126 cm⁻¹ (77% Cu and 14% F) and 0.81 from that at 379 cm⁻¹ (74% F and 19% Co). The polar vibrations' mean frequency, weighted by what each adds and taken over inverse squares, is 143 cm⁻¹.", "The lowest optical vibration's kinetic energy is 52% F, 26% Co and 22% Cr, and the highest one's 57% F and 40% Cr.", "Where the gap without exact exchange is narrow or closed, as it is here, HSE06's electronic permittivity can be far off.", "The structure's symmetry forbids piezoelectricity.", "For comparison, the crystal was relaxed again and calculated wholly in PBEsol, with a U of 3.32 eV on Co and 2.8 eV on Cr. Its volume there is 0.6% smaller. Its gap on the k-mesh is then 0.62 eV. That gives a mean electronic permittivity of 6.46 and a static one of 10.7, with the lowest vibration at 33 cm⁻¹. That relaxation, and any run in PBEsol with phonons or Berry phases, count in this record's times, but not in its values.", "The remaining notes are on the crystal's structure and ground state.", "The magnetic order is undecided, since the lowest states are too close to rank with confidence.", "The gap depends on the order: in r²SCAN+U and on the same k-points, another state, with opposed spins and no net moment, has a gap that is 0.09 eV wider."]}, "run_times": {"this_property": ["r²SCAN+U finite-difference Γ-point phonons with their ground state (18 atoms, 144 k-points, spin-polarised): 12 min on 16 vCPUs (Intel Xeon).", "r²SCAN+U single point with Berry-phase polarisation, 10 runs (18 atoms, 196 k-points, spin-polarised): 12 s to 1.8 min each on 16 vCPUs, summing to 11 min.", "HSE06 single point (18 atoms, 48 k-points, spin-polarised): 3.1 min on 16 vCPUs (Intel Xeon).", "HSE06 DFPT permittivity and Born charges with their ground state (18 atoms, 48 k-points, further k-points of its own for the field's response, spin-polarised): 11 min on 32 vCPUs (Intel Xeon).", "PBEsol+U single point, 6 runs (18 atoms, spin-polarised): from 10 s (32 k-points, light settings) to 32 s (192 k-points) on 4 vCPUs (Intel Xeon), summing to 1.8 min.", "PBEsol+U search for the lowest filling of the orbitals, 2 runs (18 atoms, 18 k-points, spin-polarised, light settings): 10 s to 2.0 min each on 4 vCPUs (Intel Xeon).", "PBEsol+U relaxation (18 atoms, 144 k-points, spin-polarised, 6 steps): 8 s on 16 vCPUs (AMD EPYC).", "PBEsol+U single point with band energies, 2 runs (18 atoms, 196 k-points, spin-polarised): 16 s (bands at 74 k-points) and 21 s (bands at 34 k-points) on 16 vCPUs (Intel Xeon).", "PBEsol+U DFPT Γ-point phonons, permittivity and Born charges with their ground state (18 atoms, 196 k-points, 256-point k-mesh for the field's response in a reduced basis, spin-polarised): 49 min on 16 vCPUs (Intel Xeon).", "Together these used 26 vCPU-hours."]}}